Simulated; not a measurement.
{"formula": "MgHgTe2", "space_group": "P-4m2", "property": "effective masses", "method": {"name": "r²SCAN+rVV10 without spin–orbit coupling or phonons, as the bare bands' conductivity masses, averaged over each edge's carriers at 300 K", "program": "The DFT code and BoltzTraP2 26.3.1", "known_error": "In our tests against HSE06 with spin–orbit coupling, r²SCAN's mean masses were 8% off for the electrons of 12 semiconductors and 13% off for the holes of nine, which were mostly too light."}, "notes": ["A carrier's mass is the harmonic mean over directions.", "The distance to the next band is the least at one k-point, among the states within 0.1 eV of the edge.", "Spin–orbit coupling on its heavy atoms can change the masses markedly.", "Spin–orbit coupling splits a degenerate valence top, and can make the holes' density-of-states mass lighter.", "The remaining notes are on the crystal's structure and ground state.", "Without spin–orbit coupling, a narrow gap in r²SCAN+rVV10 of a compound of Sb, Te, Hg or Tl can be too wide as well as too narrow.", "With spin–orbit coupling a gap in r²SCAN+rVV10 is usually too narrow, so it needn't be nearer the real one than the gap without."], "values": {"electron_mass_mₑ": 0.11, "electron_masses_by_direction_mₑ": {"in the ab plane": 0.11, "along c": 0.14}, "electron_density_of_states_mass_mₑ": 0.11, "effective_density_of_conduction_states_at_300_K_per_cm3": 9e+17, "conduction_bottom_at": "Γ", "distance_to_the_next_conduction_band_eV": 1.96, "hole_mass_mₑ": 0.66, "hole_masses_by_direction_mₑ": {"in the ab plane": 0.62, "along c": 0.76}, "hole_density_of_states_mass_mₑ": 1.3, "effective_density_of_valence_states_at_300_K_per_cm3": 3.8e+19, "valence_top_at": "Γ", "distance_to_the_next_valence_band_eV": 0.0}, "structure": {"cell": {"a": 4.606, "c": 6.416}, "sites": [["Mg", "1a", 0, 0, 0], ["Hg", "1c", 0.5, 0.5, 0.5], ["Te", "2g", 0, 0.5, 0.2432]], "relaxed_in": "r²SCAN+rVV10", "starting_structure": "a calculated one from the Open Quantum Materials Database"}, "ground_state": {"method": "r²SCAN+rVV10", "program": "dft", "energy_above_hull_meV_per_atom": 15, "magnetic_order": "none"}, "notes_on_the_results": {"notes": ["Two bands meet at the valence top."]}, "run_times": {"this_property": ["r²SCAN+rVV10 single point with band energies, 4 runs (4 atoms, 64 k-points): from 12 s (bands at 50 k-points) to 17 s (bands at 252 k-points) on 4 vCPUs (AMD EPYC), summing to 53 s.", "r²SCAN+rVV10 single point with band energies, 2 runs (4 atoms, 64 k-points, bands at 320 k-points): 7 to 8 s each on 16 vCPUs (AMD EPYC).", "BoltzTraP2, band interpolation and Boltzmann transport (4 atoms, 4 bands, 676 irreducible k-points): 29 s on 4 vCPUs (AMD EPYC).", "Together these used 9.5 vCPU-minutes."]}}